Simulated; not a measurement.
{"formula": "LiB3O5", "space_group": "Pna2_1", "property": "an error bar on a formation energy", "method": {"name": "BEEF-vdW's ensemble, starting from the crystal as relaxed in r²SCAN", "program": "VASP 6.6.1", "settings": {"compare": "elements"}, "run_in": "BEEF-vdW", "as_run": ["Energies in BEEF-vdW, by VASP. Each spread is one standard deviation over its ensemble of functionals, with the structures and densities held.", "The crystal was relaxed again in BEEF-vdW, and its volume grew by 3.7%."], "by_quantity": ["formation energy: BEEF-vdW, with its ensemble's spread"], "in_general": "The crystal, its elements and competing phases are relaxed in BEEF-vdW, a trained functional with an ensemble of variants (Wellendorff et al., 2012). Of our 124 nonmagnetic compounds, 65% had a measured enthalpy within one spread. BEEF-vdW's formation enthalpies were 0.18 eV per atom too shallow for insulators, 0.12 for carbides, nitrides and borides, and about right for intermetallics. The spread misses errors that all variants share, as in NiO. VASP gives the energies, their parts, forces and stresses, and ASE makes the ensemble's members from the parts. Our own scripts step the structures to their minima, take differences between phases, and work out the members' spread and shares."}, "notes": ["Energies in BEEF-vdW, by VASP. Each spread is one standard deviation over its ensemble of functionals, with the structures and densities held.", "It wasn't set against any competing phase."], "structure": {"cell": {"a": 8.384, "b": 7.346, "c": 5.188}, "sites": [["Li", "4a", 0.0826, 0.0684, 0], ["B", "4a", 0.0093, 0.6647, 0.1367], ["B", "4a", 0.1576, 0.7486, 0.7589], ["B", "4a", 0.1949, 0.4422, 0.9405], ["O", "4a", 0.0589, 0.7986, 0.9628], ["O", "4a", 0.0853, 0.5032, 0.141], ["O", "4a", 0.1164, 0.2941, 0.7932], ["O", "4a", 0.1601, 0.8733, 0.5635], ["O", "4a", 0.2405, 0.5901, 0.7595]], "relaxed_in": "r²SCAN", "starting_structure": "a measured one from the Crystallography Open Database"}, "values": {"formation_energy_in_BEEF-vdW_in_eV_per_atom": -2.411, "spread_of_the_formation_energy_over_BEEF-vdW's_ensemble_in_eV_per_atom": 0.226}, "notes_on_the_results": {"notes": ["The crystal was relaxed again in BEEF-vdW, and its volume grew by 3.7%.", "Formation energy: −2.411 eV per atom, with a spread of 0.226, from bcc Li (space group Im-3m), α-rhombohedral B (space group R-3m) and O₂ molecules."], "on_the_method": {"uncertainty_of_the_calculation": {"formation energy": "0.23 eV per atom"}}}, "run_times": {"this_calculation": ["VASP, BEEF-vdW single point, 2 runs (36 atoms): 73 s (16 k-points, light settings) and 2.2 min (60 k-points) on 32 vCPUs.", "The learned potential PET-OMat, finite-difference Hessian to precondition DFT's relaxation (36 atoms): 15 s on 4 vCPUs (AMD EPYC).", "VASP, BEEF-vdW relaxation (36 atoms, 16 k-points, 6 steps): 6.1 min on 32 vCPUs (AMD EPYC).", "VASP, BEEF-vdW single point with its error ensemble (36 atoms, 60 k-points): 1.9 min on 32 vCPUs (Intel Xeon).", "VASP, BEEF-vdW single point with its error ensemble, 3 runs: from 11 s (1 atom, 18×18×18 k-mesh) to 4.4 min (2 atoms, 1 k-point, spin-polarised) on 16 vCPUs (AMD EPYC), summing to 5.2 min.", "Together these used 7.5 vCPU-hours."]}}